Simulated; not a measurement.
{"formula": "HfCo", "space_group": "Pm-3m", "property": "relaxed structure and ground state", "method": {"name": "PBE0", "program": "dft", "in_general": "The crystal is relaxed with density functional theory in a plane-wave PAW code, using PBE0, a hybrid functional with a quarter of exact exchange, with spin. DFT starts from a learned potential's guess (PET-MAD or PET-OMat) where that lies near the starting structure, and from the starting structure too where the guess goes far. A few collinear magnetic orders are tried wherever a moment survives, and the relaxation keeps the starting symmetry unless such an order lowers it. All this is at 0 K, for perfectly ordered crystals, without zero-point energy, spin–orbit coupling, a Hubbard U or long-range dispersion forces. Here r²SCAN relaxes each crystal first and searches its magnetic orders. PBE0 then relaxes it again on a coarser k-mesh, and its energy is corrected to the usual mesh by the change that r²SCAN shows between the two. In HSE06, where we tested it, that leaves an error of about 2 meV per atom in an insulator, and up to 20 in a metal. Where both functionals give a crystal no moments and a gap of over 0.15 eV, and r²SCAN shows that the coarser mesh displaces its structure, that is corrected in the same way.", "caveats": ["In a magnetic alloy or element, PBE0 has several states of the d orbitals, and one of lower symmetry may lie below this one. In our tests in HSE06 one did in four of eight such metals, by 0.04 to 0.21 eV per atom. Opposed spins can themselves lower the symmetry and reach such a state, so the difference between the two orders may be off by as much.", "The hcp Co that was compared keeps the crystal's symmetry. In our tests in HSE06, a state of its d orbitals with lower symmetry lay up to 0.11 eV per atom below that, though still above fcc Co."]}, "notes": ["In a magnetic alloy or element, PBE0 has several states of the d orbitals, and one of lower symmetry may lie below this one. In our tests in HSE06 one did in four of eight such metals, by 0.04 to 0.21 eV per atom. Opposed spins can themselves lower the symmetry and reach such a state, so the difference between the two orders may be off by as much.", "PBE0 began from r²SCAN's result, and ran on a coarser k-mesh. Its energy is corrected to the usual mesh by the change that r²SCAN shows between the two, which in a metal leaves it uncertain by 5 to 20 meV per atom.", "The hcp Co that was compared keeps the crystal's symmetry. In our tests in HSE06, a state of its d orbitals with lower symmetry lay up to 0.11 eV per atom below that, though still above fcc Co."], "values": {"volume_Å3_per_atom": 16.48, "density_g_per_cm3": 11.96, "formation_energy_eV_per_atom": -0.514, "band_gap_eV": 0.0, "magnetic_order": "ferromagnetic", "net_spin_moment_μB_per_formula_unit": 0.97, "largest_atomic_spin_moment_μB": 1.73}, "structure": {"cell": {"a": 3.207}, "sites": [["Hf", "1a", 0, 0, 0], ["Co", "1b", 0.5, 0.5, 0.5]], "relaxed_in": "PBE0", "starting_structure": "a measured one from the Crystallography Open Database", "before_relaxation": {"space_group": "Pm-3m", "cell": {"a": 3.164}, "sites": [["Hf", "1a", 0, 0, 0], ["Co", "1b", 0.5, 0.5, 0.5]]}}, "measured": ["Measured at an unlisted temperature: a = 3.164 Å (Journal of the Less-Common Metals 64, 277, 1979; COD 1525530). The relaxed volume is 4.1% larger."], "notes_on_the_results": {"notes": ["Relaxed HfCo: space group Pm-3m, 2 atoms in the primitive cell, 16.48 Å³ per atom, 11.96 g/cm³", "Neighbours: Hf has 8 Co at 2.78 Å and 6 Hf at 3.21 Å. Co has 8 Hf at 2.78 Å and 6 Co at 3.21 Å.", "Formation energy: −0.514 eV per atom, from hcp Hf (space group P6_3/mmc) and ferromagnetic fcc Co (space group Fm-3m; PBE0 puts this form 130 meV per atom lower than hcp Co).", "Magnetism: ferromagnetic, with a net moment of 0.97 μB per formula unit (μ₀M = 0.344 T). The moments within atomic spheres, whose radii are about 0.4 of each atom's shortest bond and so grow with it, are Hf −0.32, Co 1.73 μB. The opposed moments on Hf are too small to count in the order's name, and over 0.5 μB they would make it ferrimagnetic. r²SCAN searched the magnetic orders from seven collinear starts, and its best with opposed spins was then relaxed in PBE0 too. In PBE0 that lies 64 meV per Co above parallel spins, give or take 40 on these k-meshes. In r²SCAN itself, the best order with opposed spins lies 34 meV per Co above parallel spins.", "r²SCAN had relaxed the crystal to 15.91 Å³ per atom.", "Band gap (PBE0): none, so it is a metal."]}, "run_times": {"this_calculation": ["r²SCAN single point, 14 runs: from 3 s (2 atoms, 250 k-points, spin-polarised) to 82 s (8 atoms, 676 k-points, spin-polarised) on 4 vCPUs, summing to 6.2 min.", "r²SCAN relaxation, 2 runs (2 atoms, spin-polarised): 28 s (6,912 k-points, 4 steps) and 33 s (2,916 k-points, 5 steps) on 4 vCPUs (AMD EPYC).", "r²SCAN relaxation, 2 runs (spin-polarised, 7 steps): 61 s (8 atoms, 288 k-points) and 99 s (4 atoms, 3,150 k-points) on 16 vCPUs (AMD EPYC).", "PBE0 single point, 4 runs (2 atoms, 12×12×12 k-mesh, spin-polarised): 2.0 to 2.2 min each on 16 vCPUs (AMD EPYC), summing to 8.6 min.", "PBE0 single point, 2 runs (8 atoms, 432 k-points, spin-polarised): 7.9 to 14 min each on 32 vCPUs.", "PBE0 relaxation (2 atoms, 12×12×12 k-mesh, spin-polarised, 5 steps): 13 min on 16 vCPUs (AMD EPYC).", "PBE0 relaxation (8 atoms, 432 k-points, spin-polarised, 7 steps): 51 min on 32 vCPUs (Intel Xeon).", "Together these used 46 vCPU-hours."]}}